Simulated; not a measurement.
{"formula": "CaAuF4", "space_group": "I4/mcm", "property": "Bader charges", "method": {"name": "r²SCAN, with Bader's analysis of the density", "program": "our DFT code", "known_error": "In our tests on over 100 crystals, our DFT code's and VASP's mean charges of an element differed by 0.01 e in the median, and by about 0.3 e at most, in perchlorates, where our DFT code's match a calculation with all the electrons."}, "notes": ["A Bader charge is not an oxidation state: in a salt it's usually smaller, and in an alloy it also counts how the atoms share the space.", "Our own script averages the atoms' charges, and gives any maximum of the density on a bond between two like atoms of a non-metal or metalloid to those atoms.", "The values leave out spin–orbit coupling.", "The remaining notes are on the crystal's structure and ground state.", "With spin–orbit coupling a gap in r²SCAN is usually too narrow, so it needn't be nearer the real one than the gap without.", "r²SCAN can choose the wrong magnetic order, or give one to a crystal that really has none."], "caution": "The crystal's structure or ground state is in some doubt; see the notes after the results.", "values": {"mean_charges_e": {"Ca": 1.71, "Au": 1.19, "F": -0.72}, "mean_basin_volumes_Å3": {"Ca": 11.4, "Au": 19.3, "F": 13.4}}, "structure": {"cell": {"a": 5.525, "c": 11.099}, "sites": [["Ca", "4a", 0, 0, 0.25], ["Au", "4d", 0, 0.5, 0], ["F", "16l", 0.1859, 0.6859, 0.1388]], "relaxed_in": "r²SCAN", "starting_structure": "a calculated one from the Alexandria database"}, "ground_state": {"method": "r²SCAN", "program": "our DFT code", "energy_above_hull_meV_per_atom": 63, "magnetic_order": "antiferromagnetic"}, "notes_on_the_results": {"notes": ["The remaining notes are on the crystal's structure and ground state.", "Without a U, the gap in r²SCAN of a compound with moments on an open d shell can be several times too narrow."]}, "run_times": {"this_property": ["Our DFT code, r²SCAN single point with Bader charges (24 atoms, 128 k-points, spin-polarised): 33 s on 16 vCPUs (AMD EPYC)."]}}